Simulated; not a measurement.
{"formula": "Sc2Pd3Si4", "space_group": "Cmce", "property": "Bader charges", "method": {"name": "r²SCAN, with Bader's analysis of the density", "program": "our DFT code", "known_error": "In our tests on over 100 crystals, our DFT code's and VASP's mean charges of an element differed by 0.01 e in the median, and by about 0.3 e at most, in perchlorates, where our DFT code's match a calculation with all the electrons."}, "notes": ["Sites are numbered by element in the order of the structure's list, and are given only where an element's atoms differ by 0.05 e or more.", "A Bader charge is not an oxidation state: in a salt it's usually smaller, and in an alloy it also counts how the atoms share the space.", "Our own script averages the atoms' charges, and gives any maximum of the density on a bond between two like atoms of a non-metal or metalloid to those atoms.", "Electrons between the atoms, as in an electride, count as an atom's unless the density has a maximum there."], "values": {"mean_charges_e": {"Sc": 1.55, "Pd": -1.02, "Si": -0.01}, "charges_of_unlike_sites_e": {"Pd1": -1.24, "Pd2": -0.91, "Si1": -0.16, "Si2": 0.15}, "mean_basin_volumes_Å3": {"Sc": 11.2, "Pd": 18.6, "Si": 15.4}}, "structure": {"cell": {"a": 5.457, "b": 14.5, "c": 7.065}, "sites": [["Sc", "8f", 0, 0.1003, 0.4043], ["Pd", "4a", 0, 0, 0], ["Pd", "8e", 0.25, 0.2671, 0.25], ["Si", "8e", 0.25, 0.4351, 0.25], ["Si", "8f", 0, 0.1747, 0.025]], "relaxed_in": "r²SCAN", "starting_structure": "a calculated one from the Alexandria database"}, "ground_state": {"method": "r²SCAN", "program": "our DFT code", "energy_above_hull_meV_per_atom": 72, "magnetic_order": "none"}, "run_times": {"this_property": ["Our DFT code, r²SCAN single point with Bader charges (18 atoms, 320 k-points): 12 s on 16 vCPUs (AMD EPYC)."]}}